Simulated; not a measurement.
{"formula": "NbS2", "space_group": "P-6m2", "property": "refractive index and optical absorption", "method": {"name": "r²SCAN+rVV10 by independent particles, moved to HSE06's gap, without excitons, local fields, phonons or spin–orbit coupling", "program": "dft", "known_error": "We have no test on magnets, and in our tests on 54 other crystals with direct gaps over 1.2 eV, it missed the refractive index measured below the gap by 3% on average."}, "notes": ["The onsets share the error of HSE06's gap. In our one test on a magnet of a 4d or 5d metal HSE06's gap was about 2 eV wider than the measured one, and in 44 magnetic insulators of 3d metals it missed by 0.7 eV on average.", "The remaining notes are on the crystal's structure and ground state.", "r²SCAN+rVV10 can choose the wrong magnetic order, or give one to a crystal that really has none."], "caution": "Some of these results are doubtful; see the notes after them.", "structure": {"cell": {"a": 3.339, "c": 6.683}, "sites": [["Nb", "1a", 0, 0, 0], ["S", "2h", "1/3", "2/3", 0.2334]], "relaxed_in": "r²SCAN+rVV10", "starting_structure": "a calculated one from the Alexandria database"}, "values": {"refractive_index_at_long_wavelengths": 4.2, "electronic_permittivity": 17.7, "refractive_index_at_589_nm": 2.6, "refractive_index_at_589_nm_by_polarisation": {"across c": 2.95, "along c": 1.71}, "birefringence_at_long_wavelengths": 1.813, "birefringence_at_589_nm": 1.357, "abbe_number": null, "onset_of_direct_absorption_at_1_per_μm_eV": 0.74, "onset_above_band_gap_eV": 0.28, "onset_of_direct_absorption_at_10_per_μm_eV": 0.76, "direct_absorption_at_589_nm_per_μm": 13, "efficiency_of_an_ideal_solar_cell_0.5_μm_thick_by_direct_absorption_percent": 11.1}, "ground_state": {"method": "r²SCAN+rVV10", "program": "dft", "energy_above_hull_meV_per_atom": 28, "magnetic_order": "antiferromagnetic", "kind_of_order_is_decided_in_this_method": false}, "notes_on_the_results": {"notes": ["Every transition is moved up by 0.40 eV, which makes the least direct gap 0.74 eV, as in HSE06. The band gap in HSE06 is 0.46 eV, and without phonons nothing is absorbed between the two.", "The transition across r²SCAN+rVV10's least direct gap is weak: its Kane energy 2|p|²/m is 0.36 eV, as a mean over polarisations (0.53 across c and 0.00 along c). The first transition at that point whose mean Kane energy is 1 eV or more lies 2.53 eV higher. But absorption is strong just above that gap, so the transition across the least direct gap doesn't describe the edge.", "Some polarisation reaches 1 per μm at 0.74 eV, and at 0.83 eV all of them do, a spread of 0.09 eV. By axis, it is first reached at 0.74 eV across c and 0.83 eV along c.", "Up to 8 eV, the mean ε₂, smoothed by 0.1 eV, has peaks of 26 at 0.9 eV, 11 at 3.5 eV and 10 at 5.4 eV.", "Light of 589 nm lies above the direct gap, so the index there is the real part of a complex one, which we haven't tested and which can change fast with the wavelength. The mean index rises by 0.4197 from 656 to 486 nm, for an Abbe number of 3.8, which doesn't count, since the crystal absorbs at or near those wavelengths.", "Sunlight (AM1.5G) offers 66.8 mA/cm² above the band gap of 0.46 eV, of which a film 500 nm thick on a mirror, with no reflection at its front, absorbs 58.2 by direct transitions. With only the radiative loss of a perfect absorber with that gap, a film's efficiency would be 11.1%. That is as uncertain as the absorption near the edge.", "The shift exceeds the gap that it corrects, so the strength of the absorption near the edge is uncertain. Where that absorption is strong, the index is uncertain too, even at long wavelengths. In a magnet one shift for all transitions is crude, and those within an ion's own shell, which colour many such crystals, are missing. Its magnetic order, with its orbitals, has less symmetry than the given structure, and so adds to any difference between polarisations. Domains, or warmth, would average that part out. Local fields would lower the index and the absorption most for light polarised perpendicular to its layers. In our tests on four layered semiconductors, that index less the one within the layers was 0.2 to 0.6 too high, so a large birefringence may be half the real one, and a small one many times too small or of the wrong sign.", "The order of its spins splits polarisations that the given structure makes alike, so the spread of the onsets is unsure, and the birefringence may owe something to that order.", "HSE06 can hold up moments and open a false gap in a compound of a 4d or 5d metal that is really a metal, as many ruthenates and molybdates are.", "The remaining notes are on the crystal's structure and ground state.", "The crystal lies 28 meV per atom above another structure of this formula, one from the Materials Project in space group P6_3/mmc.", "The magnetic order is undecided, since the lowest states are too close to rank with confidence.", "In its magnetic order, a distortion shifts atoms by up to 0.01 Å, which is averaged out in the structure that is given.", "Calculated moments can open a gap as narrow as this crystal's in one that is really a metal, as r²SCAN's do in TaSe₂, though a real gap may also be wider."]}, "run_times": {"this_property": ["HSE06 single point with band energies, 2 runs (12 atoms, 30 k-points, spin-polarised): 52 s (bands at 8 k-points) and 54 s (bands at 11 k-points) on 16 vCPUs (AMD EPYC).", "PBEsol+U single point (12 atoms, 18 k-points, spin-polarised): 8 s on 4 vCPUs (AMD EPYC).", "HSE06 single point (12 atoms, 30 k-points, spin-polarised): 18 s on 16 vCPUs (AMD EPYC).", "r²SCAN+rVV10 single point with independent-particle optics (12 atoms, 1,000 k-points, 120 bands, k·p interpolation between the k-points, spin-polarised): 2.2 min on 16 vCPUs (AMD EPYC).", "r²SCAN+rVV10 single point with independent-particle optics (12 atoms, 1,000 k-points, 1 k-point for the optics, 36 empty bands, spin-polarised): 1.8 min on 16 vCPUs (AMD EPYC).", "Together these used 97 vCPU-minutes."]}}